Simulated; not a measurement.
{"formula": "Fe2Rh9Ir", "space_group": "P4/mmm", "property": "magnetic moments under pressure", "method": {"name": "r²SCAN, from cells of slightly less and more volume with the shape and atoms relaxed, at 0 K", "program": "dft", "known_error": "In our tests of r²SCAN on three strongly magnetic metals, the net moment's fall with pressure was within 12% of the measured one in two of them, but three times too small in YFe₂, and in 29 crystals whose d ln m/d ln V was 1 or more, another meta-GGA found no magnetic order in half, and typically differed by a factor of two in the rest."}, "notes": ["The values leave out spin–orbit coupling.", "The remaining notes are on the crystal's structure and ground state.", "r²SCAN puts the magnetic metals Cr, Fe and Co too low in energy beside many of their compounds, so one that has been made can seem unstable, most of all where that element is among its competing phases.", "r²SCAN can give a metal moments that are too large, or that the real one lacks, and can choose the wrong order."], "structure": {"cell": {"a": 3.791, "c": 11.36}, "sites": [["Fe", "2g", 0, 0, 0.338], ["Rh", "1c", 0.5, 0.5, 0], ["Rh", "2e", 0, 0.5, 0.5], ["Rh", "2h", 0.5, 0.5, 0.3339], ["Rh", "4i", 0, 0.5, 0.1671], ["Ir", "1a", 0, 0, 0]], "relaxed_in": "r²SCAN", "starting_structure": "a calculated one from the Alexandria database"}, "values": {"log_moment_slope_with_log_volume": 0.85, "hydrostatic_bulk_modulus_GPa": 261}, "ground_state": {"method": "r²SCAN", "program": "dft", "energy_above_hull_meV_per_atom": 25, "magnetic_order": "antiferromagnetic"}, "notes_on_the_results": {"notes": ["With 2% less and more volume (steps of 0.02 in ln V), and the shape and atoms relaxed, in the same magnetic order, the pressure changes by +5.47 and −4.95 GPa, which is a bulk modulus of 261 GPa. Each 1% of volume changes a by 0.32% and c by 0.35%.", "The integral of the spin density's size, which is 0.74 μB per atom, changes by −1.69% when squeezed and by +1.72% when stretched, so d ln m/d ln V is 0.85."]}, "run_times": {"this_property": ["r²SCAN relaxation in a fixed cell, 5 runs (12 atoms, 486 k-points, spin-polarised): from 25 s (1 step) to 55 s (3 steps) on 16 vCPUs, summing to 3.4 min."]}}